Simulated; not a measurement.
{"title": "Selective deposition: a molecule's loss from a full layer of pyrrole on bare W(110), by H₂O [water]", "notation": "A star marks what is bound to the surface. Where an atom or a bond is called the face's, it may be the layer's.", "scope": "Only a few sorts of loss were searched, and “the by-product” is whatever leaves the layer. The co-reactant has to react within the layer. Any that splits elsewhere on the metal and diffuses in is left out. No other isomer of what leaves was searched.", "series": [{"series": "Selective deposition: a molecule's loss from a layer of pyrrole on each surface, by H₂O [water]", "what_changes": "the surface"}, {"series": "Selective deposition: a molecule's loss from a layer of each inhibitor on bare W(110), by H₂O [water]", "what_changes": "the inhibitor"}, {"series": "Selective deposition: a molecule's loss from a layer of pyrrole on bare W(110), by each co-reactant", "what_changes": "the co-reactant"}], "method": {"slab": "The slab was cut from the bulk crystal, with 4 atomic layers. The lowest 2 are held at the bulk's places. Its pattern was then repeated in a wider cell. It carries a layer of C₄H₄N from pyrrole, held by C–W and N–W bonds (pyrrole → C₄H₄N* + ½ H₂), with 7 in the cell, or 4.7 per nm². Learned potentials proposed that packing, and it's full by our own criterion. For each sort of loss up to three molecules were tried, from the half that the potential finds better held (or the nearest pairs, for a disulfide), and the easiest is given. A weaker one may go sooner, and the last ones later. For this record DFT relaxed all but the 42 held atoms of the slab's 147 (W₈₄C₂₈H₂₈N₇), in a periodic cell of 12.94 by 12.94 Å at 118° (1.48 nm²) that is 27.5 Å high.", "dft": "Plane-wave PAW DFT, with a cutoff of 540 eV (around which the plane waves fade out), a 2×2 mesh of k-points shifted from Γ by 0.5 and 0.5 of a step, Gaussian smearing of 0.2 eV and a dipole correction. Each gas is one molecule in a box, at the same cutoff. Structures were converged on r²SCAN+rVV10's own forces, to 0.03 eV/Å unless a doubt says otherwise, by our optimiser, in which a learned potential only chooses the next point. Each energy is then a single point with a search for lower electronic states, magnetic ones included. The values in optB88-vdW, rev-vdW-DF2 and RPBE are such single points on r²SCAN+rVV10's structures, and not those methods' own minima or saddles. RPBE has no dispersion term, so can put a state that dispersion binds, as it does a large adsorbed molecule, far too high.", "search_for_poses": "The bound state is the lowest unreacted one that the searches for reactions met, so only places near the reacting sites were tried.", "search_for_reactions": "The sorts of reaction were chosen by rule, from the molecule's groups and the face's sites. Each was searched with the potential PET-MAD (PET-MAD-S 1.6, learned from r²SCAN without spin), with D3(BJ) added, from many docked starts at a few sites of each kind, by climbing from half-made bonds and by driving them. DFT followed the likeliest paths of the likeliest sorts, going by their tops and by how firmly their products are held. A product is its own path's, and a lower one may lie at another site. A saddle has a negative curvature in DFT, and was followed down on both sides. No barrier was searched for between the gas, the bound state and a path's own start. A lower path, or another reaction altogether, may exist.", "warnings": "The optimiser's points go through the program's interface for dynamics, which can warn of a trajectory's energy whenever the search jumps to an unrelated structure. A real change of electronic state at a given structure shows against its single point, and is then listed as a doubt.", "states": "All of these are r²SCAN+rVV10's, unless a key names another method. An atom's number is its place in the cell, and a bonded neighbour is any atom within about 1.3 times the sum of the covalent radii, which at a saddle can be a mere contact. Energies count from the surface before the step, with any arriving gas far away. An imaginary wavenumber is from DFT's curvature along a direction that the optimiser's model gave, so its size is a lower limit. Where a molecule has no bound empty level, its LUMO is a state of its box. The dipole is the whole cell's, and is positive where its positive end is on top. Lists of vibrations hold the other atoms still, and so can give a smaller imaginary one. Positions are those of the molecule and the atoms that hold it, with the vacuum along +z."}, "known_errors": ["This method's transition states missed our check against measurements: r²SCAN+rVV10 put 18 of 19, mostly of small molecules on silicon and metals, lower against the gas than experiments do, and was off by 0.38 eV on average (76% of their mean size, or 3.7 decades in a rate at 250 °C), and rev-vdW-DF2 by 0.30 eV (59%). A second check judged r²SCAN+rVV10's mean errors by pass marks that we fixed beforehand. Its measurements are mostly of small molecules, and its desorptions mostly of weakly bound ones, near 200 K. The 55 free-energy barriers to desorption from metals were 22% off, mostly too high, which passes, but is no better than guessing one value for all (rev-vdW-DF2 was 30% off, mostly too low, and misses). Without Au and Ag r²SCAN+rVV10's error is 32%, which would miss. The 31 on bare oxides and graphite were 18% off, which passes (rev-vdW-DF2 was 29% off, and misses). The 20 prefactors of desorption were 1.5 decades off, mostly too high, which only just passes, but is no better than guessing one value for all. The 16 free-energy barriers to a first reaction on metals were 26% off, mostly too low, which misses (rev-vdW-DF2 was 26% off, mostly too low, and misses). The 14 free-energy barriers to a layer's decomposition on metals were 51% off, mostly too high, which misses, and is no better than guessing one value for all (rev-vdW-DF2 was 50% off, and misses). The worst was four times too high, in a perfect layer that left its fragments no free site, and 3 more layers gave no value. The 10 chances that a precursor reacts at a collision were 4.2 decades off, too high in 8, which misses, and is no better than guessing one value for all (rev-vdW-DF2 was 4.0 decades off, too high in 8, and misses). About half of those references are our estimates from the dose that saturates a face, whereas the calculation is for its best site. The 12 chances that H₂ or CH₄ reacts at a collision with a metal were 1.6 decades off, too high in 12, which passes (rev-vdW-DF2 was 1.0 decades off, too high in 10, and passes). The 43 full layers' densities were 27% off, which misses. On metals the outcome was right for 42 of 43 molecules that react on heating, and 18 of 27 that leave whole, which misses. Another 5 of its slowest cases hadn't ended. No rate was checked for a precursor of Mo, Ru or Hf, on a native oxide, or for any precursor on a layer.", "Outside the rates, energies are electronic ones, extrapolated to no smearing, with no zero-point, thermal or entropy terms and no spin–orbit coupling. They hold for this slab and coverage, and the slab's size wasn't varied for this case.", "The layer is one small, perfect patch, and its neighbours' rearranging adds noise to every energy. A molecule beside a gap, a step or an earlier loss may go much sooner. One that has made further bonds to the face or to its neighbours, which this layer leaves out, may go much later.", "These are calculated steps on ideal slabs, and no forecast of whether or where a film grows, even where the methods agree. A rule that we built on such steps called 22 of 50 published cases of selective deposition rightly (44%), where always saying “no selectivity” gets 25."], "doubts": ["Some of these results are doubtful; see the notes after them."], "binding": {"value": {"quantity": "adsorption energy, which is negative where it binds. With its sign turned it's the barrier to desorption, if none lies in the way of adsorption", "eV": {"r²SCAN+rVV10": -0.49, "optB88-vdW": -0.47, "rev-vdW-DF2": -0.43, "RPBE": -0.05}, "agreement": "The slab's 3 methods with dispersion agree on the sign, and span 0.06 eV, or 12% of r²SCAN+rVV10's value. RPBE, without dispersion, has the same sign as r²SCAN+rVV10."}, "held_by": "no bond or hydrogen bond, going by distances", "shortest_distances_Å": {"its H to the face's C": 1.94}, "states": {"the surface alone": {"bonded_neighbours_Å": {"H100": "C95 1.08", "C107": "C103 1.46, N106 1.49, W83 2.12, W78 2.40, W79 2.64"}, "bader_charges_e": {"H100": 0.03, "C107": -0.29}, "work_function_eV": 3.49, "dipole_e_Å": 1.27}, "the free molecule": {"bonded_neighbours_Å": {"O148": "H149 0.96, H150 0.96", "H149": "O148 0.96"}, "bader_charges_e": {"O148": -1.13, "H149": 0.57}, "homo_lumo_gap_eV": {"r²SCAN+rVV10": 7.22}}, "the bound molecule": {"bonded_neighbours_Å": {"H100": "C95 1.08", "C107": "C103 1.47, N106 1.49, W83 2.13, W78 2.39, W79 2.64", "O148": "H150 0.96, H149 0.98", "H149": "O148 0.98"}, "bader_charges_e": {"H100": 0.08, "C107": -0.34, "O148": -1.19, "H149": 0.58, "sum over the atoms from the gas": -0.05}, "work_function_eV": 3.51, "dipole_e_Å": 1.25}}, "vibrations": {"method": "r²SCAN+rVV10, harmonic, with imaginary wavenumbers written as negative", "moving_atoms": "H3O", "zero_point_energy_less_the_reactants_eV": 0.07, "wavenumbers_per_cm": [3839, 3304, 3070, 1617, 1178, 819, 740, 355, 256, 155, 110, 63]}, "positions_Å": "W78 -3.08 7.09 12.68; W79 -5.80 8.68 12.66; W83 -3.27 9.87 12.63; C95 -2.42 12.99 14.83; H100 -2.46 12.05 15.35; C103 -3.12 7.44 14.81; N106 -5.20 8.53 14.68; C107 -3.76 8.68 14.33; O148 -3.38 10.48 16.57; H149 -3.38 9.98 15.72; H150 -3.25 9.81 17.25"}, "reactions": [{"sort": "the group's replacement by the co-reactant", "equation": "C₄H₄N* + H₂O → pyrrole + OH*", "reacting_bonds": {"where_the_path's_search_began": "at a W atom bonded to ten W, for the second molecule that was tried", "bonds_to_form": ["H149–C89"], "bonds_to_break": ["O148–H149"], "pairs_that_the_search_drew_together": ["O148–W77"], "bonds_free_to_break_or_stay": ["C85–W80", "C86–W75", "C86–W80", "C87–W75", "C87–W76", "N88–W76", "C89–W76", "C89–W80", "C89–W81"]}, "outcome": "One saddle was found on the path.", "values": [{"quantity": "barrier, from the bound molecule to the highest saddle", "eV": {"r²SCAN+rVV10": 0.7, "optB88-vdW": 0.83, "rev-vdW-DF2": 0.73, "RPBE": 1.44}, "agreement": "The slab's 3 methods with dispersion span 0.13 eV, or 19% of r²SCAN+rVV10's value."}, {"quantity": "energy of the highest saddle, from the reactants apart", "eV": {"r²SCAN+rVV10": 0.21, "optB88-vdW": 0.36, "rev-vdW-DF2": 0.3, "RPBE": 1.39}, "agreement": "The slab's 3 methods with dispersion agree on the sign, and span 0.15 eV, or 71% of r²SCAN+rVV10's value. RPBE, without dispersion, has the same sign as r²SCAN+rVV10."}, {"quantity": "reaction energy with all the products on the surface, from the reactants apart", "eV": {"r²SCAN+rVV10": -1.21, "optB88-vdW": -1.06, "rev-vdW-DF2": -1.06, "RPBE": -0.05}, "agreement": "The slab's 3 methods with dispersion agree on the sign, and span 0.15 eV, or 12% of r²SCAN+rVV10's value. RPBE, without dispersion, has the same sign as r²SCAN+rVV10."}, {"quantity": "reaction energy with the by-product in the gas, from the reactants apart", "eV": {"r²SCAN+rVV10": 0.47, "optB88-vdW": -0.04, "rev-vdW-DF2": 0.2, "RPBE": -1.1}, "agreement": "The slab's 3 methods with dispersion disagree on the sign, and span 0.51 eV, or 109% of r²SCAN+rVV10's value. RPBE, without dispersion, has the opposite sign to r²SCAN+rVV10."}, {"quantity": "desorption energy of the by-product, which includes the surface's relaxation afterwards, with no barrier searched for", "eV": {"r²SCAN+rVV10": 1.67, "optB88-vdW": 1.01, "rev-vdW-DF2": 1.26, "RPBE": -1.05}, "agreement": "The slab's 3 methods with dispersion agree on the sign, and span 0.66 eV, or 40% of r²SCAN+rVV10's value. RPBE, without dispersion, has the opposite sign to r²SCAN+rVV10."}], "states": [{"state": "the path's start", "is": "a minimum", "energy_eV": -0.38, "lengths_Å": {"H149–C89": 2.36, "O148–H149": 0.97, "O148–W77": 2.24, "C85–W80": 2.14, "C86–W75": 2.48, "C86–W80": 2.48, "C87–W75": 2.28, "C87–W76": 2.64, "N88–W76": 2.11, "C89–W76": 2.57, "C89–W80": 2.41, "C89–W81": 2.15}}, {"state": "the saddle", "is": "a saddle", "energy_eV": 0.21, "lengths_Å": {"H149–C89": 1.45, "O148–H149": 1.25, "O148–W77": 2.14, "C85–W80": 2.19, "C86–W75": 2.49, "C86–W80": 2.44, "C87–W75": 2.25, "C87–W76": 2.68, "N88–W76": 2.1, "C89–W76": 2.47, "C89–W80": 2.72, "C89–W81": 2.28}, "angles_deg": {"O148–H149–C89": 149, "W76–C89–H149": 92, "W80–C89–H149": 150, "W81–C89–H149": 84}, "imaginary_wavenumber_per_cm": 1462, "bonded_neighbours_Å": {"W75": "C87 2.25, C86 2.49, 10 W at 2.71 to 3.21", "W76": "N88 2.10, C89 2.47, C87 2.68, 10 W at 2.67 to 3.16", "W77": "O148 2.14, 10 W at 2.70 to 3.20", "W80": "C85 2.19, C86 2.44, 10 W at 2.72 to 3.17", "W81": "C89 2.28, 10 W at 2.61 to 3.19", "C85": "H90 1.08, C86 1.46, C89 1.49, W80 2.19", "C86": "H91 1.07, C87 1.46, C85 1.46, W80 2.44, W75 2.49", "C87": "H92 1.08, N88 1.44, C86 1.46, W75 2.25, W76 2.68", "N88": "H93 1.02, C87 1.44, C89 1.47, W76 2.10", "C89": "N88 1.47, C85 1.49, W81 2.28, W76 2.47", "O148": "H150 0.98, H149 1.25, W77 2.14", "H149": "O148 1.25"}, "bader_charges_e": {"W75": 0.28, "W76": 0.39, "W77": 0.35, "W80": 0.35, "W81": 0.28, "C85": -0.24, "C86": -0.27, "C87": 0.08, "N88": -1.19, "C89": -0.32, "O148": -1.2, "H149": 0.47}, "work_function_eV": 3.44, "dipole_e_Å": 1.31}, {"state": "the path's end", "is": "a minimum", "energy_eV": -1.21, "lengths_Å": {"H149–C89": 1.1, "O148–H149": 2.85, "O148–W77": 1.97, "C85–W80": 2.13, "C86–W75": 2.4, "C86–W80": 2.45, "C87–W75": 2.3, "C87–W76": 2.58, "N88–W76": 2.12, "C89–W76": 2.67, "C89–W80": 2.46, "C89–W81": 2.35}, "bonded_neighbours_Å": {"W75": "C87 2.30, C86 2.40, 10 W at 2.70 to 3.20", "W76": "N88 2.12, C87 2.58, C89 2.67, 10 W at 2.67 to 3.17", "W77": "O148 1.97, 10 W at 2.72 to 3.22", "W80": "C85 2.13, C86 2.45, C89 2.46, 10 W at 2.71 to 3.19", "W81": "C89 2.35, 10 W at 2.61 to 3.15", "C85": "H90 1.09, C86 1.47, C89 1.48, W80 2.13", "C86": "H91 1.07, C87 1.46, C85 1.47, W75 2.40, W80 2.45", "C87": "H92 1.08, N88 1.44, C86 1.46, W75 2.30, W76 2.58", "N88": "H93 1.02, C87 1.44, C89 1.47, W76 2.12", "C89": "H149 1.10, N88 1.47, C85 1.48, W81 2.35, W80 2.46, W76 2.67", "O148": "H150 0.98, W77 1.97", "H149": "C89 1.10"}, "bader_charges_e": {"W75": 0.28, "W76": 0.36, "W77": 0.5, "W80": 0.41, "W81": 0.19, "C85": -0.25, "C86": -0.29, "C87": 0.06, "N88": -1.17, "C89": -0.07, "O148": -1.21, "H149": 0.06}, "work_function_eV": 3.45, "dipole_e_Å": 1.3}, {"state": "the surface after the step", "is": "a minimum", "lengths_Å": {"O148–W77": 2.15}, "bonded_neighbours_Å": {"W75": "10 W at 2.63 to 3.16", "W76": "O148 2.14, 10 W at 2.65 to 3.22", "W77": "O148 2.15, 10 W at 2.64 to 3.20", "W80": "10 W at 2.65 to 3.16", "W81": "10 W at 2.60 to 3.16", "O148": "H150 0.98, W76 2.14, W77 2.15"}, "bader_charges_e": {"W75": -0.02, "W76": 0.24, "W77": 0.28, "W80": -0.05, "W81": 0.04, "O148": -1.26}, "work_function_eV": 3.55, "dipole_e_Å": 1.22, "other_bonds_since_the_reactants": "W76–O148 formed"}, {"state": "the leaving gas", "is": "a molecule of C₄H₅N", "lengths_Å": {"H149–C89": 1.08}, "bonded_neighbours_Å": {"C85": "H90 1.08, C89 1.37, C86 1.42", "C86": "H91 1.08, C87 1.37, C85 1.42", "C87": "H92 1.08, N88 1.37, C86 1.37", "N88": "H93 1.00, C89 1.37, C87 1.37", "C89": "H149 1.08, N88 1.37, C85 1.37", "H149": "C89 1.08"}, "bader_charges_e": {"C85": -0.02, "C86": -0.02, "C87": 0.39, "N88": -1.3, "C89": 0.39, "H149": 0.04}, "homo_lumo_gap_eV": {"r²SCAN+rVV10": 5.07}}], "vibrations_at_its_top": {"method": "r²SCAN+rVV10, harmonic, with imaginary wavenumbers written as negative", "moving_atoms": "C4H8N2O", "zero_point_energy_less_the_reactants_eV": -0.01, "wavenumbers_per_cm": [3412, 3399, 3364, 3251, 3148, 3138, 3124, 1556, 1409, 1395, 1320, 1300, 1289, 1252, 1219, 1119, 1076, 1035, 995, 982, 952, 933, 895, 882, 858, 829, 792, 776, 767, 752, 720, 674, 594, 563, 453, 426, 419, 395, 361, 341, 298, 232, 227, 169, -1467]}, "positions_Å": {"the saddle": "W75 4.46 10.33 12.70; W76 4.21 13.07 12.61; W77 4.12 15.82 12.72; W80 6.94 11.48 12.70; W81 6.73 14.25 12.61; C85 6.67 12.04 14.79; C86 5.76 10.90 14.75; C87 4.39 11.39 14.68; N88 4.45 12.82 14.68; C89 5.84 13.24 14.45; H90 7.48 12.06 15.51; H91 5.96 9.98 15.27; H92 3.59 11.00 15.31; H93 3.89 13.29 15.39; O148 4.49 15.43 14.80; H149 5.40 14.58 14.78; H150 3.63 15.13 15.16", "the surface after the step": "W75 4.44 10.39 12.59; W76 4.25 13.07 12.69; W77 4.11 15.83 12.65; W80 6.93 11.47 12.60; W81 6.80 14.18 12.57; O148 4.30 14.47 14.30; H150 3.47 14.36 14.81"}}], "rates": {"about": "Rates are by transition-state theory, from each named method's energies on r²SCAN+rVV10's structures, with a value for each temperature. The spread is the range of the methods' logarithms. rev-vdW-DF2 and optB88-vdW are close kin, so their agreement shows little. Gases are ideal, with their translation, rigid rotation, symmetry number and spin. Calculated vibrations are r²SCAN+rVV10's harmonic ones, of the whole molecule and of the surface's light atoms that it engages. A small imaginary one counts as real, and any under 50 cm⁻¹ is raised to that. Every site is taken to cover 0.2 nm², to match the calculated one, to ignore its neighbours and to trap each molecule that strikes it while it's empty. Desorption follows from that by detailed balance. “At once” marks a constant over kT/h, about 10¹³ s⁻¹, where this theory fails and no spread is given. A reaction's rate is how fast an unreacted site is converted for good, if that were its only reaction. A layer's group that leaves as a molecule counts as lost only once it's in the gas. The rate includes the wait for a molecule, so it can't exceed the collisions, and methods that all reach that limit may still differ on the barrier. Tunnelling, other conformers and a weakly bound molecule's free gliding are left out, so the spread isn't the whole error. These are single steps on an ideal face, and not rates of growth.", "celsius": [150, 250, 350, 450], "gas_pressure_Pa": 10, "log10_collisions_with_a_site_per_second": [4.8, 4.7, 4.7, 4.7], "the_whole_molecule": {"vibrations": "calculated", "entropy_of_adsorption_J_per_mol_K_at_250_C_and_1_bar": -127, "desorption": {"log10_prefactor_per_second_at_250_C": 15.2, "arrhenius_activation_energy_eV_at_250_C": {"r²SCAN+rVV10": 0.39, "rev-vdW-DF2": 0.33, "optB88-vdW": 0.37}, "log10_rate_constant_per_second": {"r²SCAN+rVV10": [10.5, 11.4, 12.0, 12.4], "rev-vdW-DF2": [11.2, 12.0, 12.5, 12.8], "optB88-vdW": [10.7, 11.6, 12.2, 12.5], "spread": [0.7, 0.6, 0.5, 0.4]}}, "log10_share_of_sites_taken_if_it_did_not_react": {"r²SCAN+rVV10": [-5.8, -6.7, -7.3, -7.8], "rev-vdW-DF2": [-6.4, -7.3, -7.8, -8.2], "optB88-vdW": [-5.9, -6.9, -7.5, -7.9], "spread": [0.6, 0.6, 0.5, 0.4]}}, "reactions": [{"equation": "C₄H₄N* + H₂O → pyrrole + OH*", "vibrations": "calculated", "over_its_transition_state_from_the_bound_molecule": {"log10_prefactor_per_second_at_250_C": 10.9, "arrhenius_activation_energy_eV_at_250_C": {"r²SCAN+rVV10": 0.57, "rev-vdW-DF2": 0.6, "optB88-vdW": 0.7}, "log10_rate_constant_per_second": {"r²SCAN+rVV10": [4.1, 5.4, 6.3, 6.9], "rev-vdW-DF2": [3.8, 5.1, 6.1, 6.7], "optB88-vdW": [2.6, 4.2, 5.2, 6.0], "spread": [1.5, 1.2, 1.1, 0.9]}}, "log10_reverse_rate_constant_per_second": {"r²SCAN+rVV10": [-2.6, 0.4, 2.5, 4.0], "rev-vdW-DF2": [-1.8, 1.1, 3.0, 4.4], "optB88-vdW": [-2.5, 0.5, 2.6, 4.1], "spread": [0.8, 0.7, 0.5, 0.4]}, "desorption_of_its_by_product": {"log10_prefactor_per_second_at_250_C": 19.3, "arrhenius_activation_energy_eV_at_250_C": {"r²SCAN+rVV10": 1.66, "rev-vdW-DF2": 1.25, "optB88-vdW": 1.0}, "log10_rate_constant_per_second": {"r²SCAN+rVV10": [-0.5, 3.3, 5.9, 7.7], "rev-vdW-DF2": [4.5, 7.3, 9.2, 10.6], "optB88-vdW": [7.4, 9.7, 11.2, 12.3], "spread": [7.9, 6.4, 5.3, 4.6]}}, "log10_chance_that_a_colliding_molecule_reacts_before_it_leaves": {"r²SCAN+rVV10": [-6.5, -6.1, -5.8, -5.5], "rev-vdW-DF2": [-7.4, -6.9, -6.4, -6.1], "optB88-vdW": [-8.2, -7.4, -6.9, -6.5], "spread": [1.7, 1.3, 1.1, 1.0]}, "log10_rate_per_site_per_second": {"r²SCAN+rVV10": [-1.7, -1.3, -1.1, -0.9], "rev-vdW-DF2": [-2.7, -2.1, -1.7, -1.4], "optB88-vdW": [-3.4, -2.7, -2.2, -1.9], "spread": [1.7, 1.4, 1.1, 1.0]}}]}, "notes_on_the_results": {"doubts": ["The layer is crowded, in that its weakest molecule gains 1.8 eV less than a lone one in r²SCAN+rVV10. Any one molecule's loss can relieve that, so a fast loss may only thin the layer."]}, "run_times": ["r²SCAN+rVV10 relaxation, with the learned potential PET-MAD choosing the steps, 6 runs (140 to 150 atoms): 210 to 731 s each on 16 vCPUs (AMD EPYC, Intel Xeon).", "r²SCAN+rVV10 single point, with a search for lower electronic states, 9 runs (140 to 150 atoms): 839 to 3,165 s each on 16 vCPUs (AMD EPYC, Intel Xeon).", "r²SCAN+rVV10 relaxation of a molecule in the DFT code, with the learned potential PET-MAD choosing the steps, 2 runs (3 to 10 atoms): 14 to 22 s each on 8 vCPUs (AMD EPYC).", "r²SCAN+rVV10 single point of a molecule in the DFT code, with a search for lower electronic states, 2 runs (3 to 10 atoms): 15 to 25 s each on 8 vCPUs (AMD EPYC).", "search for the step's paths with the learned potential PET-MAD and D3(BJ) (150 atoms): 3,457 s on 32 vCPUs (Intel Xeon).", "r²SCAN+rVV10 search for saddles and their ends in the DFT code, with the learned potential PET-MAD choosing the steps (150 atoms): 6,961 s on 16 vCPUs (Intel Xeon).", "anneals by molecular dynamics, and relaxations with a learned potential, and not DFT (140 atoms): 17 s on one shared H100.", "rev-vdW-DF2 single point of a molecule in the DFT code, with a search for lower electronic states, 2 runs (3 to 10 atoms): 9 to 19 s each on 8 vCPUs (AMD EPYC).", "optB88-vdW single point of a molecule in the DFT code, with a search for lower electronic states, 2 runs (3 to 10 atoms): 16 to 22 s each on 8 vCPUs (AMD EPYC).", "RPBE single point of a molecule in the DFT code, with a search for lower electronic states, 2 runs (3 to 10 atoms): 6 to 12 s each on 8 vCPUs (AMD EPYC).", "rev-vdW-DF2 single point, with a search for lower electronic states (147 atoms): 933 s on 16 vCPUs (Intel Xeon).", "optB88-vdW single point, with a search for lower electronic states (147 atoms): 542 s on 16 vCPUs (Intel Xeon).", "RPBE single point, with a search for lower electronic states (147 atoms): 430 s on 16 vCPUs (AMD EPYC).", "rev-vdW-DF2 single points on 4 structures in the DFT code, with a search for lower electronic states (150 atoms): 1,695 s on 16 vCPUs (AMD EPYC).", "optB88-vdW single points on 4 structures in the DFT code, with a search for lower electronic states (150 atoms): 2,232 s on 16 vCPUs (AMD EPYC).", "RPBE single points on 4 structures in the DFT code, with a search for lower electronic states (150 atoms): 3,946 s on 16 vCPUs (Intel Xeon).", "r²SCAN+rVV10 force constants by finite differences in the DFT code, 8 runs (140 to 150 atoms): 1,208 to 4,582 s each on 16 vCPUs (AMD EPYC, Intel Xeon).", "r²SCAN+rVV10 force constants by finite differences in the DFT code, 2 runs (3 to 10 atoms): 57 to 221 s each on 8 vCPUs (AMD EPYC)."]}